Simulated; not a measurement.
{"property": "formation energy and charge levels of a defect in a 2D semiconductor or insulator", "host": "monolayer WSe₂ (2H) under 4% biaxial tension", "formula": "WSe2", "defect": "Ru on a site of W", "symbol": "Ru_W", "series": ["Atoms on a site of W, in monolayer WSe₂ under 4% biaxial tension, with what is put in changing", "Ru_W in monolayer WSe₂, with the biaxial strain changing"], "method": "Plane-wave PAW DFT in our DFT code, on a free-standing monolayer that repeats only in its plane, with no symmetry and no vibrations. r²SCAN+rVV10 made 80 rough relaxations in a cell of 48 sites at one k-point, from different sites, remade bonds, random moves and net spins, and from the lowest neutral shapes among 120 relaxations in a learned potential. The search had no starts from the learned potential PET-MAD. In 3,051 other cases its starts gave a neutral form over 0.1 eV (4% of a typical gap) below the other first starts' in 1.0%, and such a form of another defect in 2.4%. That test covered only neutral states. r²SCAN+rVV10 relaxed the lowest few at each charge in the main cell of 108 sites at Γ, and HSE06, which has no dispersion here, relaxed the lowest few of those, and each charge's shape at the next. r²SCAN+rVV10 also tried HSE06's lowest. rev-vdW-DF2 relaxed only r²SCAN+rVV10's lowest, or failing that HSE06's. Each of these three functionals has its own lattice, which is strained and held. Forces were brought under 0.025 eV/Å. The charges from −2 to +2 were tried. The screened hybrid is a single point on HSE06's structure. It is r²SCAN with a share of exact exchange that follows the sheet's calculated screening, from 6% at short range to 100% at long range. Spin–orbit coupling is only in the values that name it, which are single points with any moment along the normal. Each listed charge's lowest state in the main cell was tested by our DFT code's search for lower electronic states. A charged cell is corrected to a lone defect by our own form of the dielectric-slab correction (after Komsa and others, Phys. Rev. X 4, 031044), with r²SCAN+rVV10's static polarisabilities and the far atoms' potentials.", "lab_check_and_known_error": "This kind missed its lab check for levels, sites and ionisation energies, and passed it for the type of doping. The levels were measured by tunnelling in Mo and W dichalcogenides on substrates, while these sheets are free, and are themselves uncertain by 0.1 to 0.35 eV. With spin–orbit shifts added, HSE06's one-electron levels missed 21 measured depths by 0.30 eV on average (14% of the gap, against a mark of 10%), mostly by being shallower, and ordered 87% of clearly different pairs rightly. Its charge transition levels missed 12 by 0.29 eV (15%), the screened hybrid's by 0.27 (14%), and both ordered only 55% rightly. HSE06 had the measured type of doping in 24 of 26 cases, and the site, shape or spin in 10 of 14, some of them measured on thicker crystals, and two hosts' ionisation energies missed by 3% on average. Before doubtful measurements were set aside those were 25 of 29, 10 of 15 and, for three hosts, 6%. No formation energy was checked against a measurement. In r²SCAN+rVV10, and mostly in Mo and W dichalcogenides, a cell about twice as large moved formation energies and levels by 0.02 eV on average (under 1% of the mean energy or gap), though a shallow carrier's can move by 0.2. In that functional VASP repeated 49 formation energies to 0.02 eV on average (0.7% of their mean size), and 99 levels to under 0.01 eV (0.3% of the gap). In 59 cases from across this kind, a search with three times the starts found an HSE06 state that was over 0.1 eV lower (4% of a typical gap) at 10 of 195 charges, by up to 0.85 eV, though at none in a Mo or W dichalcogenide.", "definitions": "A defect counts as named while its guests stay near their sites and no other atom leaves its own by most of a bond. Other defects of the same atoms, such as swaps, weren't searched in full. Charge transition levels are thermodynamic, between the lowest shapes and spins found at each charge, and include the weakly screened energy of charging a sheet in vacuum. Of the band gaps, only the screened hybrid's and G₀W₀'s have that energy too, so a level just beyond another method's edge (a negative depth) can be inside a free sheet's gap. The screened hybrid's depths can be a few tenths of an eV too large, as its gap is mostly wider than G₀W₀'s and lacks spin–orbit coupling. A substrate or a dielectric would narrow the gap, and make donors and acceptors shallower. A carrier spreads over the cell if its mean weight on the outer half of the atoms is over 60% of that on all. A charge that is only such a carrier isn't counted, and a method that doesn't hold a charge has no value for its levels. A defect that is positive at mid-gap acts as a donor, and one that is negative as an acceptor, while a neutral one may still be a deep trap. There two charges are given where a level lies within 0.1 eV, and a neutral defect's spread carrier counts as given up. The screening length is 2π times the in-plane polarisability. One-electron levels are Kohn–Sham eigenvalues above that method's valence band, aligned by the far atoms with no charge correction. They're among the ten bands on either side of the last filled one, less those that spread over the cell. Without spin or spin–orbit coupling each holds two electrons. HSE06's solid reservoirs have r²SCAN+rVV10's cells, which are scaled to its own minimum unless they hold layers, chains or molecules. In a limit that is rich in one of the host's elements, the monolayer sets the other's, and no further compound is considered. A method in which the monolayer is unstable against its elements has no such limits. Heights count from the bent sheet, and nearest atoms are in Å from the defect's middle, with z along the normal. Moments are Hirshfeld's. A small v is a vacancy.", "notes": ["HSE06 suits metals poorly, so its formation energies that rest on metallic Ru are less sure, though the levels don't rest on that. In HSE06, r²SCAN+rVV10 and rev-vdW-DF2 that metal has a cohesion of about 5.3, 6.7 and 7.2 eV an atom.", "In HSE06 the level to the charge -2 lies well inside the conduction band, and isn't listed."], "host_values": {"lattice_constants_Å": {"HSE06": [3.419], "r²SCAN+rVV10": [3.431], "rev-vdW-DF2": [3.437]}, "bonds_in_HSE06_Å": {"W–Se": [2.55]}, "band_gap_eV": {"HSE06": 1.49, "screened hybrid": 1.95, "r²SCAN+rVV10": 1.12, "rev-vdW-DF2": 1.09, "r²SCAN+rVV10 with spin–orbit coupling": 0.96}, "valence_band_from_the_vacuum_eV": {"HSE06": -5.59, "screened hybrid": -5.85, "r²SCAN+rVV10": -5.4, "rev-vdW-DF2": -5.42, "r²SCAN+rVV10 with spin–orbit coupling": -5.26}, "static_screening_length_in_r²SCAN+rVV10_Å": 47.7, "formation_energy_eV_per_formula_unit": {"HSE06": -1.8, "r²SCAN+rVV10": -1.48, "rev-vdW-DF2": -1.35}}, "formation_energy_when_neutral_eV": {"from hcp Ru and bcc W": {"HSE06": 1.57, "r²SCAN+rVV10": 1.77, "rev-vdW-DF2": 1.76}, "on the two limits": "They are lower bounds, since a guest's own compounds with the host's elements may form first, which can raise them by several eV.", "W-rich, with Ru from hcp Ru": {"HSE06": 1.57, "r²SCAN+rVV10": 1.77, "rev-vdW-DF2": 1.76}, "Se-rich, with Ru from hcp Ru": {"HSE06": -0.23, "r²SCAN+rVV10": 0.28, "rev-vdW-DF2": 0.41}}, "charge_with_the_Fermi_level_at_mid_gap": {"HSE06": "0", "screened hybrid": "0", "r²SCAN+rVV10": "0", "rev-vdW-DF2": "0"}, "charges_stable_within_the_gap": {"HSE06": [1, 0], "screened hybrid": [1, 0, -1]}, "charge_transition_levels": [{"transition": "(+2/+1)", "from_the_vacuum_eV": {"HSE06": -5.95, "screened hybrid": -5.92, "r²SCAN+rVV10": -5.91, "rev-vdW-DF2": -5.87, "r²SCAN+rVV10 with spin–orbit coupling": -5.88}, "above_the_valence_band_eV": {"HSE06": -0.36, "screened hybrid": -0.07, "r²SCAN+rVV10": -0.5, "rev-vdW-DF2": -0.45, "r²SCAN+rVV10 with spin–orbit coupling": -0.62}, "below_the_conduction_band_eV": {"HSE06": 1.84, "screened hybrid": 2.03, "r²SCAN+rVV10": 1.62, "rev-vdW-DF2": 1.54, "r²SCAN+rVV10 with spin–orbit coupling": 1.58}}, {"transition": "(+1/0)", "from_the_vacuum_eV": {"HSE06": -5.09, "screened hybrid": -5.05, "r²SCAN+rVV10": -5.06, "rev-vdW-DF2": -5.13, "r²SCAN+rVV10 with spin–orbit coupling": -5.04}, "above_the_valence_band_eV": {"HSE06": 0.5, "screened hybrid": 0.79, "r²SCAN+rVV10": 0.35, "rev-vdW-DF2": 0.29, "r²SCAN+rVV10 with spin–orbit coupling": 0.22}, "below_the_conduction_band_eV": {"HSE06": 0.99, "screened hybrid": 1.16, "r²SCAN+rVV10": 0.77, "rev-vdW-DF2": 0.8, "r²SCAN+rVV10 with spin–orbit coupling": 0.74}}, {"transition": "(0/-1)", "from_the_vacuum_eV": {"HSE06": -4.1, "screened hybrid": -4.12, "r²SCAN+rVV10": -4.16, "rev-vdW-DF2": -4.15, "r²SCAN+rVV10 with spin–orbit coupling": -4.16}, "above_the_valence_band_eV": {"HSE06": 1.49, "screened hybrid": 1.73, "r²SCAN+rVV10": 1.24, "rev-vdW-DF2": 1.27, "r²SCAN+rVV10 with spin–orbit coupling": 1.1}, "below_the_conduction_band_eV": {"HSE06": 0.0, "screened hybrid": 0.22, "r²SCAN+rVV10": -0.12, "rev-vdW-DF2": -0.18, "r²SCAN+rVV10 with spin–orbit coupling": -0.14}}], "agreement_of_the_methods": "HSE06, r²SCAN+rVV10 and rev-vdW-DF2 agree on the sign of the formation energy from the elements, and span 0.20 eV, or 11% of the largest. HSE06, screened hybrid, r²SCAN+rVV10 and rev-vdW-DF2 agree on its charge at mid-gap. From the vacuum, the 4 functionals' (+2/+1) levels span 0.08 eV, or 5% of HSE06's gap. From the vacuum, the 4 functionals' (+1/0) levels span 0.08 eV, or 5% of HSE06's gap. From the vacuum, the 4 functionals' (0/-1) levels span 0.06 eV, or 4% of HSE06's gap.", "states": [{"charge": 2, "method": "HSE06", "net_spin_μB": 0, "structure": "One Ru lies on a site of W, with 6 Se at 2.52 Å and 6 W at 3.44 Å.", "Bader_charges_e": ["Ru +0.30"], "one_electron_levels_in_the_gap_eV": {"HSE06": ["0.96: empty, 66% on W, 23% on Se, 11% on Ru", "1.11 (×2): empty, 46% on W, 32% on Se, 23% on Ru"], "r²SCAN+rVV10 with spin–orbit coupling": ["0.44 (×2): empty", "0.50 (×2): empty", "0.62 (×2): empty"]}, "charge_correction_eV": 2.72, "nearest_atoms": ["Ru 0.00 0.00 0.00", "Se 0.00 1.97 1.58", "Se 1.70 -0.98 1.58", "Se 1.70 -0.98 -1.58", "Se -1.70 -0.98 1.58", "Se -1.70 -0.98 -1.58", "Se 0.00 1.97 -1.58", "W -1.71 2.99 0.00", "W 1.71 2.99 0.00", "W -3.44 -0.02 0.00", "W 1.73 -2.97 0.00", "W -1.73 -2.97 0.00", "W 3.44 -0.01 0.00"]}, {"charge": 1, "method": "HSE06", "net_spin_μB": 1, "structure": "One Ru lies 0.20 Å sideways from a site of W, with 6 Se at 2.47 (×2) and 2.54 (×4) Å and 6 W at 3.28 (×2), 3.42 (×2) and 3.68 (×2) Å.", "largest_moments_μB": ["W 0.39", "W 0.39", "Ru 0.20"], "Bader_charges_e": ["Ru +0.32"], "one_electron_levels_in_the_gap_eV": {"HSE06": ["0.13: up, filled, 59% on W, 30% on Se, 11% on Ru", "1.25: up, empty, 62% on W, 24% on Se, 14% on Ru", "1.34: up, empty, 74% on W, 21% on Se, 6% on Ru", "1.17: down, empty, 69% on W, 22% on Se, 8% on Ru", "1.31: down, empty, 52% on W, 28% on Se, 20% on Ru"], "r²SCAN+rVV10 with spin–orbit coupling": ["0.12: filled", "0.65: empty", "0.69: empty", "0.75: empty", "0.82: empty", "0.95: empty"]}, "charge_correction_eV": 0.68, "nearest_atoms": ["Ru 0.00 0.00 0.00", "Se -1.63 -1.19 1.54", "Se 1.63 -1.19 1.54", "Se -1.63 -1.19 -1.54", "Se 1.63 -1.19 -1.54", "Se 0.00 1.87 1.62", "Se 0.00 1.87 -1.62", "W 1.69 2.81 0.00", "W -1.69 2.81 0.00", "W 3.41 -0.21 0.00", "W -3.41 -0.21 0.00", "W 1.72 -3.25 0.00", "W -1.72 -3.25 0.00"]}, {"charge": 0, "method": "HSE06", "net_spin_μB": 0, "structure": "One Ru lies 0.32 Å sideways from a site of W, with 6 Se at 2.45 (×2) and 2.54 (×4) Å and 4 W at 3.20 (×2) and 3.40 (×2) Å.", "Bader_charges_e": ["Ru +0.31"], "one_electron_levels_in_the_gap_eV": {"HSE06": ["0.42: filled, 63% on W, 28% on Se, 9% on Ru", "1.38: empty, 66% on W, 21% on Se, 12% on Ru"], "r²SCAN+rVV10 with spin–orbit coupling": ["0.38 (×2): filled", "0.84 (×2): empty"]}, "nearest_atoms": ["Ru 0.00 0.00 0.00", "Se -1.57 -1.31 -1.50", "Se 1.57 -1.31 -1.51", "Se -1.57 -1.31 1.51", "Se 1.57 -1.32 1.51", "Se 0.00 1.81 1.65", "Se 0.00 1.81 -1.64", "W 1.68 2.72 0.00", "W -1.68 2.72 0.00", "W -3.39 -0.34 0.00", "W 3.38 -0.34 0.00", "W -1.66 -3.43 0.00", "W 1.66 -3.43 0.00"], "next_states_found": [{"higher_by_eV": {"HSE06": 0.14}, "net_spin_μB": 2, "structure": "One Ru lies 0.18 Å sideways from a site of W, with 6 Se at 2.50 (×4) and 2.54 (×2) Å and 6 W at 3.29 (×2), 3.52 (×2) and 3.63 (×2) Å."}, {"higher_by_eV": {"HSE06": 0.18}, "net_spin_μB": 0, "structure": "One Ru lies 0.18 Å sideways from a site of W, with 6 Se at 2.50 (×4) and 2.54 (×2) Å and 6 W at 3.29 (×2), 3.52 (×2) and 3.64 (×2) Å. Its moments are opposed (a broken-symmetry state), so this isn't a true gap between multiplets."}]}, {"charge": -1, "method": "HSE06", "net_spin_μB": 1, "structure": "One Ru lies 0.32 Å sideways from a site of W, with 6 Se at 2.46 (×2), 2.52 (×2) and 2.55 (×2) Å and 4 W at 3.16, 3.27, 3.35 and 3.58 Å.", "largest_moments_μB": ["W 0.54", "Ru 0.26", "W -0.08", "W 0.08", "W 0.05"], "Bader_charges_e": ["Ru +0.35"], "one_electron_levels_in_the_gap_eV": {"HSE06": ["0.56: up, filled, 60% on W, 29% on Se, 11% on Ru", "0.85: up, filled, 61% on W, 25% on Se, 13% on Ru", "0.59: down, filled, 61% on W, 27% on Se, 12% on Ru"], "r²SCAN+rVV10 with spin–orbit coupling": ["0.49: filled", "0.53: filled", "0.70: filled"]}, "charge_correction_eV": 0.67, "nearest_atoms": ["Ru 0.00 0.00 0.00", "Se -1.66 -1.25 -1.48", "Se -1.66 -1.25 1.48", "Se 1.53 -1.31 -1.51", "Se 1.53 -1.31 1.52", "Se -0.09 1.83 1.64", "Se -0.09 1.83 -1.64", "W 1.62 2.72 0.00", "W -1.78 2.74 0.00", "W 3.34 -0.33 0.00", "W -3.57 -0.33 0.00", "W -1.76 -3.39 0.00", "W 1.60 -3.42 0.00"], "next_states_found": [{"higher_by_eV": {"HSE06": 0.16}, "net_spin_μB": 3, "structure": "One Ru lies 0.21 Å sideways from a site of W, with 6 Se at 2.47 (×2) and 2.54 (×4) Å and 4 W at 3.29 (×2) and 3.49 (×2) Å."}]}], "lowest_neutral_shapes_of_the_search": [{"method": "r²SCAN+rVV10, roughly, in the small cell", "above_the_lowest_eV": 0.0, "net_spin_μB": 0, "structure": "One Ru lies 0.29 Å sideways from a site of W, with 6 Se at 2.46 (×2) and 2.56 (×4) Å and 4 W at 3.23 (×2) and 3.44 (×2) Å."}, {"method": "r²SCAN+rVV10, roughly, in the small cell", "above_the_lowest_eV": 0.61, "net_spin_μB": 0, "structure": "One Ru lies 0.26 Å along the normal and 0.31 Å sideways from a site of W, with 5 Se at 2.44 (×2) and 2.53 (×3) Å and 4 W at 3.21 (×2) and 3.46 (×2) Å. From it, that site's other neighbours are 1 Se at 3.37 Å."}], "run_times": ["r²SCAN+rVV10 single point in our DFT code (48 atoms): 34 s on 4 vCPUs (Intel Xeon).", "r²SCAN+rVV10 rough relaxations of the search, up to eight in turn, in our DFT code, 19 runs (48 atoms): 103 to 2,079 s each on 4 vCPUs (AMD EPYC 9755).", "relaxations with a learned potential, and not DFT (48 atoms): 5 s on one shared H100.", "r²SCAN+rVV10 single point in our DFT code, 7 runs (108 atoms): 76 to 272 s each on 16 vCPUs (AMD EPYC 9755, Intel Xeon, Intel Xeon 6975P-C).", "r²SCAN+rVV10 relaxation in our DFT code, 12 runs (108 atoms): 153 to 673 s each on 16 vCPUs (AMD EPYC 9755).", "HSE06 single point in our DFT code (108 atoms): 291 s on 16 vCPUs (AMD EPYC 9755).", "HSE06 relaxation in our DFT code, 17 runs (108 atoms): 13 to 45 s each on one H100.", "HSE06 search for a lower electronic state in our DFT code, 5 runs (108 atoms): 45 to 152 s each on one H100.", "r²SCAN+rVV10 search for a lower electronic state in our DFT code, 6 runs (108 atoms): 708 to 1,373 s each on 16 vCPUs (AMD EPYC 9755).", "screened hybrid single point in our DFT code (108 atoms): 25 s on one H100.", "screened hybrid single point with a search for a lower electronic state in our DFT code, 5 runs (108 atoms): 49 to 173 s each on one H100.", "rev-vdW-DF2 single point in our DFT code (108 atoms): 64 s on 16 vCPUs (Intel Xeon).", "rev-vdW-DF2 relaxation with a search for a lower electronic state in our DFT code, 5 runs (108 atoms): 115 to 537 s each on 16 vCPUs (AMD EPYC 9755).", "r²SCAN+rVV10 spin–orbit single point in our DFT code (108 atoms): 15 s on one H100.", "r²SCAN+rVV10 spin–orbit single point with a search for a lower electronic state in our DFT code, 5 runs (108 atoms): 23 to 64 s each on one H100."]}